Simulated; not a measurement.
{"property": "core-level binding energies and their shifts (XPS)", "surface": "bare monoclinic ZrO₂(-111)", "species": "SiH3Cl (chlorosilane), after a reaction on the surface. It is split into SiH3 (bonded to the surface's O) and Cl (bonded to the surface's Zr). Within the adsorbate 1 Si–Cl bond opened.", "structure_from": "r²SCAN+rVV10 in our DFT code relaxed it, after a search with a learned potential. That search was for the whole adsorbate and met this product on the way, so other products may lie lower, and the barrier to it wasn't calculated. In that functional it lies at -2.32 eV from the clean slab and the free adsorbate.", "series": ["Core levels of the products of the adsorption of the chlorosilanes on bare monoclinic ZrO₂(-111), changing the number of Cl", "Core levels of the products of the adsorption of SiH3Cl on bare oxides, changing the oxide"], "slab": "The slab was cut from the bulk crystal, with 3 trilayers, of which the lowest is held. Its back is bare and relaxed. Here its cell has 72 O, 36 Zr, Si, 3 H and Cl in all, on 1.33 nm², which makes 0.75 of the added species per nm².", "definition": "A binding energy is the energy that takes one electron out of that atom's core shell, with the other electrons relaxed and the nuclei held, as in the main line of an X-ray photoelectron spectrum (XPS). It counts from the clean face's vacuum level, with the substrate's own lines held where they are on the clean face, as spectra are aligned in practice. A measured spectrum counts from the sample's Fermi level, and so lies several eV lower, so it's the distances between the lines here, the substrate's included, that compare with one. A shift is this line less the other, so that a positive one is a higher binding energy. Its initial-state part is the change in the depth of the shell's Kohn–Sham level without a hole, and its final-state part is the rest, which is negative where the hole is better screened. Satellites, multiplets and vibrations are left out.", "method": "Plane-wave PAW DFT in VASP 6.6.1, in r²SCAN, HSE06 and PBEsol, all on that one structure, with a cutoff of 450 eV, real-space projectors, Gaussian smearing of 0.05 eV, the Γ point, and the Coulomb kernel cut off across the vacuum. The PAW files are O, Zr_sv, Si_GW, H and Cl_GW. Each energy is the difference of two self-consistent total energies, with and without the hole (ΔSCF). The hole is spherical and has no spin, and the rest of the core is frozen. The runs have no spin. The electron leaves the slab. Our own classical correction turns the thin slab, with a hole in every cell, into a thick solid with one hole. It treats the hole as a charge in a layered dielectric (after Komsa and Pasquarello, Phys. Rev. Lett. 110, 095505, 2013), whose permittivity is the slab's own answer to a field in r²SCAN. With a hole the bands' fillings are held, with few or no empty bands, so VASP's warnings of too few bands and of their order are expected. The energy is minimised until a step gains under 3 meV, or for at most 16 steps (twice, if those still gain over 30), in PBEsol from the ground state's orbitals, and then in each other functional from the last one's. That aims at the state which grows out of the ground state, though where the hole pulls an empty level down, electrons can drift into it. Charges are Bader's, from critic2, and count the hole's own. They're only a rough guide to a shift, since a hole makes its atom's basin swell, and the border between two atoms of one element moves easily. So a species' gain of Bader electrons overstates what the hole draws from the slab, most of all where its atom is bonded to the surface. A bond here is a distance within about 0.4 Å of the sum of two covalent radii. For H that is 0.3 Å, so a line's fragment may be named without an H that bridges to the surface.", "scale": "The calculation gives only differences, so each functional is made to match one measured line of each element, which no shift depends on: Si 2p3/2 at 107.1 eV in SiH4 gas (our estimate from the 107.3 eV that Ozaki et al., 2016 give for Si 2p, which we take for the doublet's centre); Cl 2p3/2 at 207.39 eV in HCl gas (as given by Beach, 1985); Zr 3d5/2 at 178.8 eV from the Fermi level in zirconium (as given by the X-Ray Data Booklet), with HSE06 made to match r²SCAN on ZrCl4 gas instead; O 1s at 539.9 eV in H2O gas (as given by Ozaki et al., 2016). ", "known_errors": "Our lab check was on OH, water and small molecules on oxides, half of them on TiO₂. r²SCAN missed 14 measured shifts between two lines of one element in one sample by 0.30 eV on average, or 11% of their mean size (HSE06 by 0.31 eV and PBEsol by 0.29 eV), and by 1.1 at most, and had the right sign in 14 of the 14 of 0.2 eV or more. It missed 4 distances between lines of unlike elements by 0.34 eV on average, or 0.16% (HSE06 by 0.26 eV and PBEsol by 0.53 eV), and by 0.5 at most. That met our own marks. It had no case like this one, with such a species on this sort of substrate, so these values' errors may be larger. A transition metal's own line in a compound is less sure: r²SCAN missed 6 measured shifts of Ti, Cr, Fe and Co between gases by 0.45 eV on average, or 18% (HSE06 by 0.30 eV). The scale of Zr is set in a metallic crystal, and carries over to other materials less well. On such scales r²SCAN's binding energies of gases were off from measurements by -0.1 to +0.1 eV for Sn, -1.2 to -0.3 eV for Ti, -1.1 to -0.3 eV for Cr, +0.3 to +0.4 eV for Fe and +0.2 to +0.9 eV for Co (at most 0.3%), and no other element was tested. A distance between such a line and another element's has that error too, and shifts between like compounds should be surer. On the molecules by which we chose the PAW files, r²SCAN's shifts differed on average from those of all-electron PySCF, whose whole core relaxes, by 0.18 eV for Si (7%; 6 molecules; 0.11 eV in the final-state part alone), 0.09 eV for Cl (3%; 7 molecules; 0.03 eV in the final-state part alone), 0.05 eV for Zr (2%; 4 molecules; 0.05 eV in the final-state part alone) and 0.03 eV for O (2%; 8 molecules; 0.05 eV in the final-state part alone). In tests on a few insulators and semiconductors, a line moved by 0.03 eV on average and 0.16 at most with the holes twice as far apart, at the same coverage (21 holes, in PBEsol); by 0.03 eV on average and 0.10 at most with a thicker slab (9 holes, in PBEsol); by 0.01 eV on average and 0.08 at most with a finer k-mesh (15 holes, in PBEsol); by 0.03 eV on average and 0.13 at most with a cutoff of 600 eV and exact projectors (9 holes, in r²SCAN). Between our thin slabs of one compound, the distance of the substrate's own lines from each other varies by up to about 0.4 eV (0.7 in SrTiO₃). No shift of a surface species from a free molecule was checked against measurements, and such a one also has the error of the face's vacuum level. The lines are for this coverage, and include the field of the species in the other cells. In three PBEsol tests outside metals, a quarter of the coverage moved a line by 0.14 to 0.37 eV, or 14 to 27% of the species' change to the vacuum level. A line also depends on its structure: bonds 0.02 Å shorter moved one molecule's Hf 4f by 0.22 eV.", "substrate": {"about": "Its own lines are of a hole on one atom near the clean slab's middle, which is only 4 Å under its outermost atoms, moved by their initial-state shifts to the mean of that element's atoms there.", "binding_energy_eV": {"Zr 3d5/2": {"r²SCAN": 186.73, "HSE06": 186.76, "PBEsol": 186.43}, "O 1s": {"r²SCAN": 535.15, "HSE06": 535.18, "PBEsol": 535.34}}, "standard_deviation_of_those_atoms'_levels_in_r²SCAN_eV": {"Zr": 0.09, "O": 0.29}, "electronic_permittivity_in_the_slab's_middle_in_r²SCAN": 4.9, "change_of_the_vacuum_level_from_the_clean_face's_in_r²SCAN_eV": 0.16}, "lines": [{"line": "Si 2p3/2", "atom": "Si1", "which_is": "Si in SiH3, bonded to 3 H, and to O of the surface", "atoms_like_it_with_itself": 1, "bond_lengths_ang": {"H": [1.48, 1.49, 1.5], "surface O": [1.65]}, "height_over_the_clean_face's_outermost_heavy_atom_ang": 1.4, "binding_energy_eV": {"r²SCAN": 106.37, "HSE06": 106.43, "PBEsol": 106.27}, "shifts": [{"from": "free SiH3Cl's Si bonded to 3 H and Cl", "eV": {"r²SCAN": -1.68, "HSE06": -1.63, "PBEsol": -1.72}, "initial-state_part_in_r²SCAN_eV": -0.32, "final-state_part_in_r²SCAN_eV": -1.36}], "in_r²SCAN": {"bader_charge_without_and_with_the_hole_e": [2.78, 2.19], "species'_gain_of_bader_electrons_with_the_hole": 0.32, "correction_for_the_hole's_images_already_included_eV": 2.52}}, {"line": "Cl 2p3/2", "atom": "Cl2", "which_is": "Cl, bonded to 2 Zr of the surface", "atoms_like_it_with_itself": 1, "bond_lengths_ang": {"surface Zr": [2.59, 3.0]}, "height_over_the_clean_face's_outermost_heavy_atom_ang": 0.9, "binding_energy_eV": {"r²SCAN": 203.23, "HSE06": 203.25, "PBEsol": 203.3}, "shifts": [{"from": "free SiH3Cl's Cl bonded to Si", "eV": {"r²SCAN": -3.03, "HSE06": -2.98, "PBEsol": -2.98}, "initial-state_part_in_r²SCAN_eV": -1.02, "final-state_part_in_r²SCAN_eV": -2.01}], "in_r²SCAN": {"bader_charge_without_and_with_the_hole_e": [-0.72, 0.02], "species'_gain_of_bader_electrons_with_the_hole": 0.25, "correction_for_the_hole's_images_already_included_eV": 2.36}}, {"line": "Zr 3d5/2", "atom": "Zr3", "which_is": "surface Zr bonded to 6 O, and to Cl of the species", "atoms_like_it_with_itself": 2, "bond_lengths_ang": {"O": [2.06, 2.15, 2.15, 2.19, 2.21, 2.22], "species Cl": [2.59]}, "height_over_the_clean_face's_outermost_heavy_atom_ang": -1.3, "binding_energy_eV": {"r²SCAN": 186.8, "HSE06": 186.83, "PBEsol": 186.48}, "shifts": [{"from": "the substrate's own line", "eV": {"r²SCAN": 0.07, "HSE06": 0.07, "PBEsol": 0.05}, "initial-state_part_in_r²SCAN_eV": 0.05, "final-state_part_in_r²SCAN_eV": 0.02}], "in_r²SCAN": {"bader_charge_without_and_with_the_hole_e": [2.63, 2.65], "range_of_the_like_atoms'_initial-state_shifts_from_this_one_eV": [0.0, 0.2], "correction_for_the_hole's_images_already_included_eV": 2.16}}, {"line": "O 1s", "atom": "O4", "which_is": "surface O bonded to 2 Zr, and to Si of the species", "atoms_like_it_with_itself": 1, "bond_lengths_ang": {"Zr": [2.21, 2.27], "species Si": [1.65]}, "height_over_the_clean_face's_outermost_heavy_atom_ang": 0.2, "binding_energy_eV": {"r²SCAN": 536.2, "HSE06": 536.2, "PBEsol": 536.29}, "shifts": [{"from": "the substrate's own line", "eV": {"r²SCAN": 1.05, "HSE06": 1.02, "PBEsol": 0.95}, "initial-state_part_in_r²SCAN_eV": 0.27, "final-state_part_in_r²SCAN_eV": 0.78}], "in_r²SCAN": {"bader_charge_without_and_with_the_hole_e": [-1.51, -0.89], "correction_for_the_hole's_images_already_included_eV": 2.35}}], "agreement_of_the_functionals": {"shifts_whose_sign_they_agree_on": 3, "shifts_whose_sign_they_disagree_on": 0, "other_shifts_within_0.1_eV_of_zero_in_one_or_more": 1, "their_mean_span": "0.06 eV, or 4% of the shifts' mean size"}, "clean_face's_top_atoms'_binding_energies_in_r²SCAN_eV": ["O bonded to 2 Zr, 0.0 Å deep: 534.21", "Zr bonded to 6 O, 1.4 Å deep: 186.75", "O bonded to 3 Zr, 0.4 Å deep: 534.88", "Zr bonded to 7 O, 1.4 Å deep: 186.50", "O bonded to 4 Zr, 2.1 Å deep: 535.05", "O bonded to 3 Zr, 0.9 Å deep: 534.73", "O bonded to 3 Zr, 2.5 Å deep: 534.99"], "structure": {"about": "In Å, with z along the outward normal. The atoms with lines are numbered, and the rest of the species and the slab's nearest atoms follow.", "cell_ang": [[11.97, 0.0, 0.0], [-4.981, 11.115, 0.0], [0.0, 0.0, 22.0]], "atoms": ["Si1 0.00 0.00 0.00", "Cl2 -3.85 1.82 -0.57", "Zr3 -4.41 0.59 -2.78", "O4 0.15 1.03 -1.28", "H -0.32 0.78 1.22", "H -1.08 -1.03 -0.17", "H 1.27 -0.75 0.18", "O -6.35 0.08 -2.32", "O -3.17 2.14 -3.60", "O -4.03 -1.44 -3.36", "O -2.35 0.07 -2.24", "O -4.82 0.47 -4.96", "Zr -1.46 2.08 -2.37", "O -5.65 2.41 -2.99", "Zr 1.38 0.27 -3.02", "O -0.36 1.32 -3.89", "O 0.14 -1.32 -2.63", "Zr -1.93 -1.92 -2.61", "O -0.01 3.67 -2.32", "O -2.44 4.01 -1.99", "O 3.14 0.25 -1.92", "Zr -4.38 4.04 -2.87", "O 2.31 2.24 -3.41", "Zr -3.68 -1.37 -5.47", "Zr -7.60 1.82 -2.65", "Zr -3.53 2.09 -5.74", "O -0.66 -3.67 -2.32", "O -5.50 4.81 -1.46", "O -2.38 0.21 -5.65"]}, "run_times": ["the ground state of a slab in VASP, in PBEsol and then r²SCAN and then HSE06, with its answer to a field (113 atoms): 3,599 s on 16 vCPUs (AMD EPYC).", "a core hole of a slab in VASP, in PBEsol and then r²SCAN and then HSE06, 4 runs (113 atoms): 1,292 to 2,045 s each on 16 vCPUs (AMD EPYC, Intel Xeon)."]}